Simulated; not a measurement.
{"formula": "PuMnRuSi2", "space_group": "I-4m2", "property": "electric field gradients and quadrupole couplings", "method": {"name": "r²SCAN", "program": "dft", "known_error": "In our tests on 74 crystals, none a known magnet or with a U, 83 quadrupole couplings lay typically 10% from the measured ones, but small ones can be far off, and in four salts with nearly degenerate d orbitals Fe's Mössbauer splittings were mostly 1.6 to 3 times too large."}, "notes": ["The gradients are for atoms at rest. Vzz is the tensor's principal value of largest size. A coupling is the size of eQVzz/h, for the isotope's tabulated quadrupole moment Q (Stone, IAEA, INDC(NDS)-0833, 2021).", "Spin–orbit coupling is left out, which can move the gradients at and beside Pu. In our tests it moved some heavy elements' by next to nothing, and Bi's in Bi₂Se₃ by over half.", "The remaining notes are on the crystal's structure and ground state.", "A partly filled 5f shell has several states in r²SCAN, and a calculation can end in one that is up to 0.1 eV per atom above the lowest, with another gap and another ranking of the magnetic orders. In our tests, r²SCAN's volumes for metals with moments on plutonium ran from 6% too small to 10% too large.", "The ground state's moments on plutonium are the spins alone, without the orbital moments that spin–orbit coupling brings. The real moments on plutonium, and their order, may be quite different, and in many such metals they vanish.", "DFT can miss strong correlation in the 5f bands of plutonium, so the real states at the Fermi level may be quite different.", "r²SCAN can give a metal moments that are too large, or that the real one lacks, and can choose the wrong order."], "caution": "Some of these results are doubtful; see the notes after them.", "values": {"sites": {"Pu": {"Vzz_1e21_V_per_m2": null}, "Mn": {"Vzz_1e21_V_per_m2": 1.31, "asymmetry": 0.58, "Vzz_axis": "along c", "isotope": "55Mn", "quadrupole_coupling_size_MHz": 10.5, "highest_NQR_line_MHz": 2.97}, "Ru": {"Vzz_1e21_V_per_m2": 2.21, "asymmetry": 0.14, "isotope": "101Ru", "quadrupole_coupling_size_MHz": 24.6, "highest_NQR_line_MHz": 7.34}, "Si": {"Vzz_1e21_V_per_m2": 2.15, "asymmetry": 0.1}}}, "structure": {"cell": {"a": 3.97, "c": 10.531}, "sites": [["Pu", "2a", 0, 0, 0], ["Mn", "2c", 0, 0.5, 0.25], ["Ru", "2d", 0, 0.5, 0.75], ["Si", "4e", 0, 0, 0.3817]], "relaxed_in": "r²SCAN", "starting_structure": "a calculated one from the Alexandria database"}, "ground_state": {"method": "r²SCAN", "program": "dft", "energy_above_hull_meV_per_atom": 0, "magnetic_order": "antiferromagnetic"}, "notes_on_the_results": {"notes": ["In 10²¹ V/m², Vzz comes out as +3.59 (asymmetry 0.36) at Pu. That isn't given as a value, since the f shell may be partly filled, and this calculation can't be relied on for which of its orbitals are filled.", "By Löwdin's projections, Mn's d orbitals hold 5.65 electrons, and dxy + dx²−y² − (dxz + dyz)/2 − dz² is −0.05, with z along the axis of Vzz. These counts move charge from anions to cations, so they compare only between sites with like neighbours, and to about 0.03 electron. A positive imbalance makes Vzz more positive, but uneven p orbitals, which aren't counted, often outweigh it.", "At Ru and Si, a coarser mesh of k-points may change the gradient by up to a quarter, or by 0.04 × 10²¹ V/m² where it is small.", "The gradients are those of the magnetic state, whose order, uneven filling of the orbitals or slight distortion can give a site a gradient or an asymmetry that the structure's symmetry forbids. Where it makes a site's atoms differ, the largest is given. Vzz runs from +1.39 to +2.15 at Si. An NQR line leaves out the hyperfine field of that order, which would split it.", "The remaining notes are on the crystal's structure and ground state.", "In its magnetic order, a distortion strains the crystal by up to 2.5% and shifts atoms by up to 0.05 Å, which is averaged out in the structure that is given.", "Spin–orbit coupling takes the ground state's density of states at the Fermi level from 0.64 to 1.06 per eV per atom. So large a change may come from a sharp peak, and is then unreliable."]}, "run_times": {"this_property": ["r²SCAN single point with electric field gradients, 2 runs (10 atoms, spin-polarised): 72 s (1,170 k-points) and 2.8 min (2,400 k-points) on 16 vCPUs (Intel Xeon).", "r²SCAN single point (10 atoms, 600 k-points, spin-polarised): 68 s on 16 vCPUs (Intel Xeon).", "Together these used 82 vCPU-minutes."]}}